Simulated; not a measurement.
{"title": "A matched pair for the selective deposition of Mo: MoCl₅, with Hacac as the inhibitor, on Co(0001) and on SiO₂", "precursor": "MoCl₅ [molybdenum pentachloride]", "inhibitor": "Hacac [acetylacetone (enol)]", "co-reactant": "H₂ [hydrogen]", "series": ["Selective deposition: MoCl₅ [molybdenum pentachloride], after Hacac [acetylacetone (enol)], on two surfaces. The first is each member in turn, and the second is amorphous SiO₂ with 4.1 OH per nm²", "Selective deposition: each precursor, after Hacac [acetylacetone (enol)], on two surfaces. The first is bare Co(0001), and the second is amorphous SiO₂ with 4.1 OH per nm²", "Selective deposition: MoCl₅ [molybdenum pentachloride], after each inhibitor, on two surfaces. The first is bare Co(0001), and the second is amorphous SiO₂ with 4.1 OH per nm²"], "method": "Plane-wave PAW DFT, on periodic slabs. Learned potentials quenched any glass and proposed the poses and paths, and r²SCAN+rVV10 refined the lowest, so it gives the structures, bond lengths and charges. The other functionals' energies are single points on those structures, with hybrids only where the slab has a gap. A lower pose or path may exist, and only a few sorts of first reaction were searched. On a layer those were up to three sorts at what is left of the surface, and one attack on the inhibitor.", "known_errors": "Such calculations failed our test of whether they predict a measured selectivity. A kinetic rule, which we fixed beforehand, turned their energies into a call of growth on one surface, on the other, or with no selectivity. It was right for 22 of 50 published cases (44%), where always saying “no selectivity” is right for 25. Of the 25 selective cases it got 6 and had 3 backwards, and it called 9 of the other 25 selective. Where all the functionals agreed it was right for 19 of 38. On 24 further cases it got 11, as does that same guess. This tests the slabs, the energies and that rule together, and says nothing of any one energy's accuracy. The simpler comparisons of rates that are given here weren't tested themselves, and neither they nor the methods' agreement should be read as a forecast of whether or where a film grows. Each surface is one small, ideal patch, which is taken to stay as it is. A rate is that of the most reactive site that was found, however scarce, so a face with few such sites can seem as reactive as one with many. Steps, grain boundaries, dirt, later reactions, the precursor's decomposition in the gas and the growth of nuclei are left out, so a ratio of first steps' rates isn't a film's selectivity. This method's transition states missed our check against measurements: r²SCAN+rVV10 put 18 of 19, mostly of small molecules on silicon and metals, lower against the gas than experiments do, and was off by 0.38 eV on average (76% of their mean size, or 3.7 decades in a rate at 250 °C), and rev-vdW-DF2 by 0.30 eV (59%). A second check judged r²SCAN+rVV10's mean errors by pass marks that we fixed beforehand. Its measurements are mostly of small molecules, and its desorptions mostly of weakly bound ones, near 200 K. The 55 free-energy barriers to desorption from metals were 22% off, mostly too high, which passes, but is no better than guessing one value for all (rev-vdW-DF2 was 30% off, mostly too low, and misses). Without Au and Ag r²SCAN+rVV10's error is 32%, which would miss. The 31 on bare oxides and graphite were 18% off, which passes (rev-vdW-DF2 was 29% off, and misses). The 20 prefactors of desorption were 1.5 decades off, mostly too high, which only just passes, but is no better than guessing one value for all. The 16 free-energy barriers to a first reaction on metals were 26% off, mostly too low, which misses (rev-vdW-DF2 was 26% off, mostly too low, and misses). The 14 free-energy barriers to a layer's decomposition on metals were 51% off, mostly too high, which misses, and is no better than guessing one value for all (rev-vdW-DF2 was 50% off, and misses). The worst was four times too high, in a perfect layer that left its fragments no free site, and 3 more layers gave no value. The 10 chances that a precursor reacts at a collision were 4.2 decades off, too high in 8, which misses, and is no better than guessing one value for all (rev-vdW-DF2 was 4.0 decades off, too high in 8, and misses). About half of those references are our estimates from the dose that saturates a face, whereas the calculation is for its best site. The 12 chances that H₂ or CH₄ reacts at a collision with a metal were 1.6 decades off, too high in 12, which passes (rev-vdW-DF2 was 1.0 decades off, too high in 10, and passes). The 43 full layers' densities were 27% off, which misses. On metals the outcome was right for 42 of 43 molecules that react on heating, and 18 of 27 that leave whole, which misses. Another 5 of its slowest cases hadn't ended. No rate was checked for a precursor of Mo, Ru or Hf, on a native oxide, or for any precursor on a layer. The SiO₂ slab isn't in its lowest form. The values here count from the slab as it was prepared, unless they say otherwise.", "definitions": "Energies are electronic ones, in eV, with no zero-point term. A binding energy, a top and a reaction energy count from the surface and the molecule apart, and are negative where they lie lower. A reaction's top is its highest saddle, or what stands in for one, and its products may lie higher still. Its barrier is that top above the whole molecule's bound state, as it's given. No barrier was searched between that state and the gas or a path's start, so the desorption barrier is taken as the binding's size. A reaction's values are those of the site where its path was followed, and its product may lie lower at another. A table of the fastest reaction's rates takes each method's own fastest at each temperature. But on a layer each reaction's way in from the gas was followed too, and gives the top where it's the harder step. A layer's loss counts from the intact layer, with any co-reactant apart. It's that of one of the better-held molecules, so a weaker one may go sooner, and the last ones later. A method that has no value for it is given r²SCAN+rVV10's in the fates. Those and the uptakes are a freshly dosed layer's, before any co-reactant. A star marks what is bound to the surface, and ·H a molecule or ligand that has taken up a hydrogen.", "rates": {"about": "Rates are by transition-state theory, from each named method's energies on r²SCAN+rVV10's structures, with a value for each temperature. The spread is the range of the methods' logarithms. rev-vdW-DF2 and optB88-vdW are close kin, so their agreement shows little. Gases are ideal, with their translation, rigid rotation, symmetry number and spin. Calculated vibrations are r²SCAN+rVV10's harmonic ones, of the whole molecule and of the surface's light atoms that it engages. A small imaginary one counts as real, and any under 50 cm⁻¹ is raised to that. Vibrations from the clean face are r²SCAN+rVV10's harmonic ones for the same sort of state without the inhibitor, so they leave out any entropy that crowding takes. Estimated vibrations come from a rule of ours, which turns a gas's rigid motions into soft vibrations and is fitted to calculated ones, so their prefactors are only typical ones. On 919 calculated states, most of them outside that fit, it misses the free energy's thermal part by 12% on average (about 13-fold in a rate at 280 °C), and by far more with bulky ligands, so it's shifted to match a like calculated state where there is one. Every site is taken to cover 0.2 nm², to match the calculated one, to ignore its neighbours and to trap each molecule that strikes it while it's empty. Desorption follows from that by detailed balance. “At once” marks a constant over kT/h, about 10¹³ s⁻¹, where this theory fails and no spread is given. A reaction's rate is how fast an unreacted site is converted for good, if that were its only reaction. A product can fall back until its by-product leaves, or until a further step uses it up, which is assumed to take a second. Only the time that a site spends unreacted is counted, so a rate can exceed that step's. A reaction with no barrier, whose product lies below the bound molecule, is taken straight from the gas, with no wait as that molecule, so its rate is an upper limit. A layer's group that leaves as a molecule counts as lost only once it's in the gas. An H atom that splits off an arriving molecule on a metal is assumed not to return. The rate includes the wait for a molecule, so it can't exceed the collisions, and methods that all reach that limit may still differ on the barrier. Tunnelling, other conformers and a weakly bound molecule's free gliding are left out, so the spread isn't the whole error. These are single steps on an ideal face, and not rates of growth.", "celsius": [250, 400, 550], "pressures_Pa": {"precursor": 10, "inhibitor": 100, "co-reactant": 100}}, "surfaces": {"Co(0001)": {"is": "bare Co(0001)", "work_function_eV": {"r²SCAN+rVV10": 5.11}}, "SiO₂": {"is": "amorphous SiO₂ with 4.1 OH per nm²", "note": "This is one patch of 1.5 nm² of one glass, whose sites differ from each other and from other patches'. It has strained small rings, and hollows about 5 Å deep.", "slab's_band_edges_from_the_vacuum_eV": {"r²SCAN+rVV10": {"highest_filled": -8.15, "lowest_empty": -1.93}, "HSE06-D3(BJ)": {"highest_filled": -9.09, "lowest_empty": -1.75}}}}, "precursor_on_the_clean_surfaces": {"Co(0001)": {"cell": "0.84 nm², 64 atoms before the gas, 3×3 k-points and 510 eV", "doubts": ["Some of these results are doubtful; see the notes after them."], "whole_molecule": {"held_by": "3 bonds between its Mo and the face's Co and 10 bonds between its Cl and the face's Co", "shortest_distances_Å": {"its Mo to the face's Co": 2.64, "its Cl to the face's Co": 2.32}, "its_most_stretched_bond": "Mo–Cl, by 22%", "bader_charge_of_the_bound_molecule_e": -1.38, "binding_energy_eV": {"r²SCAN+rVV10": -4.72, "rev-vdW-DF2": -3.93, "optB88-vdW": -3.9, "spread": "0.82 eV (17%)"}, "vibrations": "calculated", "desorption": {"log10_prefactor_per_second_at_400_C": 17.1, "log10_rate_constant_per_second": {"r²SCAN+rVV10": [-27.1, -17.2, -11.0], "rev-vdW-DF2": [-19.4, -11.3, -6.1], "optB88-vdW": [-19.2, -11.0, -5.9], "spread": [7.9, 6.2, 5.1]}}}, "fastest_reaction_by_r²SCAN+rVV10_at_400_C": {"equation": "MoCl₅ → MoCl₄* + Cl*", "doubts": ["Some of these results are doubtful; see the notes after them."], "sort": "scission of its Mo–Cl bond", "bader_charge_of_the_gas's_atoms_at_its_end_e": -1.61, "reaction_energy_eV": {"r²SCAN+rVV10": -5.56, "rev-vdW-DF2": -4.76, "optB88-vdW": -4.7, "spread": "0.86 eV (15%)"}, "vibrations": "calculated", "notes_on_the_results": {"doubts": ["No barrier was found on the path to its product, so its rate is an upper limit.", "Its reaction energy is that of a lower form of the product, to which no way was calculated."]}}, "notes_on_the_results": {"doubts": ["The bound molecule has a bond far longer than in the gas (Mo–Cl, by 22%), so it's only loosely called whole."]}}, "SiO₂": {"whole_molecule": {"held_by": "1 bond between its Mo and the face's O and 1 hydrogen bond between its Cl and the face's H", "shortest_distances_Å": {"its Mo to the face's O": 2.28, "its Cl to the face's H": 2.11}, "bader_charge_of_the_bound_molecule_e": -0.04, "binding_energy_eV": {"r²SCAN+rVV10": -1.08, "rev-vdW-DF2": -0.9, "optB88-vdW": -1.18, "HSE06-D3(BJ)": -1.15, "spread": "0.28 eV (26%)"}, "vibrations": "calculated", "desorption": {"log10_prefactor_per_second_at_400_C": 17.6, "log10_rate_constant_per_second": {"r²SCAN+rVV10": [8.3, 10.4, 11.7], "rev-vdW-DF2": [10.0, 11.7, 12.8], "optB88-vdW": [7.4, 9.7, 11.1], "HSE06-D3(BJ)": [7.6, 9.9, 11.3], "spread": [2.6, 2.0, 1.7]}}}, "fastest_reaction_by_r²SCAN+rVV10_at_400_C": {"equation": "O–H* + MoCl₅ → O–MoCl₄* + HCl", "doubts": ["Some of these results are doubtful; see the notes after them."], "sort": "exchange of its Cl with the face's O–H", "lengths_at_its_top_Å": {"O–H, parting": 1.83, "H–Cl, forming": 1.31, "Mo–O, forming": 1.96}, "reaction_energy_with_the_by_product_in_the_gas_eV": {"r²SCAN+rVV10": -0.2, "rev-vdW-DF2": -0.15, "optB88-vdW": -0.4, "HSE06-D3(BJ)": -0.35, "spread": "0.25 eV (125%)"}, "the_same_with_the_product_settled_to_a_lower_form_which_the_rates_do_not_use_eV": {"r²SCAN+rVV10": -0.67, "rev-vdW-DF2": -0.5, "optB88-vdW": -0.65, "HSE06-D3(BJ)": -0.72, "spread": "0.22 eV (33%)"}, "desorption_barrier_of_the_by_product_eV": {"r²SCAN+rVV10": 0.34, "rev-vdW-DF2": 0.31, "optB88-vdW": 0.4, "HSE06-D3(BJ)": 0.37, "spread": "0.09 eV (26%)"}, "vibrations": "calculated", "log10_prefactor_per_second_at_400_C": 13.3, "notes_on_the_results": {"doubts": ["Another proposed path, which might be lower, came to nothing in DFT."]}}, "other_reactions": [{"equation": "MoCl₅ → MoCl₄* + Cl*", "no_result": "DFT followed it, but its top, its product or its rate was unsound, so its values are left out. As calculated it wasn't clearly faster than those that are given, though it might be."}]}}, "inhibitor_on_the_clean_surfaces": {"Co(0001)": {"cell": "0.84 nm², 64 atoms before the gas, 3×3 k-points and 540 eV", "whole_molecule": {"held_by": "4 bonds between its C and the face's Co and 2 bonds between its O and the face's Co", "shortest_distances_Å": {"its C to the face's Co": 1.98, "its O to the face's Co": 2.07}, "its_most_stretched_bond": "C–O, by 9%", "bader_charge_of_the_bound_molecule_e": -0.74, "binding_energy_eV": {"r²SCAN+rVV10": -1.35, "rev-vdW-DF2": -1.01, "optB88-vdW": -1.0, "spread": "0.35 eV (26%)"}, "vibrations": "calculated", "desorption": {"log10_prefactor_per_second_at_400_C": 18.6, "log10_rate_constant_per_second": {"r²SCAN+rVV10": [6.4, 9.2, 10.9], "rev-vdW-DF2": [9.7, 11.7, 12.9], "optB88-vdW": [9.8, 11.8, 13.0], "spread": [3.4, 2.6, 2.1]}}}, "fastest_reaction_by_r²SCAN+rVV10_at_400_C": {"equation": "Hacac → C₅H₇O₂* + H*, by C–H scission", "doubts": ["Some of these results are doubtful; see the notes after them."], "sort": "scission of one of its C–H bonds", "lengths_at_its_top_Å": {"C–H, parting": 1.49}, "bader_charge_of_the_gas's_atoms_at_its_end_e": -1.11, "vibrations": "calculated", "log10_prefactor_per_second_at_400_C": 12.4, "notes_on_the_results": {"doubts": ["By r²SCAN+rVV10 at 400 °C its H could return within a second, so its rate holds only if that H is carried off.", "Its reaction energy is that of a lower form of the product, to which no way was calculated."]}}, "other_reactions": [{"equation": "Hacac → acac* + H*, by O–H scission"}]}, "SiO₂": {"whole_molecule": {"held_by": "1 hydrogen bond between its O and the face's H", "shortest_distances_Å": {"its O to the face's H": 1.67}, "bader_charge_of_the_bound_molecule_e": 0.05, "binding_energy_eV": {"r²SCAN+rVV10": -1.15, "rev-vdW-DF2": -1.07, "optB88-vdW": -1.32, "HSE06-D3(BJ)": -1.18, "ωB97M-V": -1.15, "spread": "0.25 eV (22%)"}, "vibrations": "calculated", "desorption": {"log10_prefactor_per_second_at_400_C": 17.9, "log10_rate_constant_per_second": {"r²SCAN+rVV10": [7.9, 10.2, 11.5], "rev-vdW-DF2": [8.7, 10.8, 12.1], "optB88-vdW": [6.3, 8.9, 10.5], "HSE06-D3(BJ)": [7.6, 9.9, 11.4], "ωB97M-V": [7.9, 10.2, 11.6], "spread": [2.4, 1.9, 1.6]}}}, "fastest_reaction_by_r²SCAN+rVV10_at_400_C": {"equation": "OH* + Hacac → acac* + H₂O", "doubts": ["Some of these results are doubtful; see the notes after them."], "sort": "condensation of its O–H with the face's O–H group", "lengths_at_its_top_Å": {"O–H, parting": 1.37, "Si–O, parting": 1.82, "H–O, forming": 1.07, "Si–O, forming": 1.77}, "desorption_barrier_of_the_by_product_eV": {"r²SCAN+rVV10": 0.53, "rev-vdW-DF2": 0.36, "optB88-vdW": 0.45, "HSE06-D3(BJ)": 0.33, "ωB97M-V": 0.49, "spread": "0.20 eV (38%)"}, "vibrations": "calculated", "log10_prefactor_per_second_at_400_C": 11.8, "notes_on_the_results": {"doubts": ["A stretch of its way has no located saddle, and a higher one may lie there."]}}, "other_reactions": [{"equation": "Hacac → acac* + H*, by O–H scission, opening one of the face's Si–O bonds", "notes_on_the_results": {"doubts": ["At 400 °C its product mostly falls back."]}}]}}, "inhibitor_layers": {"Co(0001)": {"form": "a layer of C₅H₇O₂ from Hacac, held by C–Co and O–Co bonds (Hacac → C₅H₇O₂* + ½ H₂)", "molecules_in_the_cell": 4, "molecules_per_nm2": 2.7, "height_Å": 4.0, "bonds_to_the_face": {"C–Co": {"for_each_molecule": 3.0, "mean_Å": 2.1}, "O–Co": {"for_each_molecule": 4.5, "mean_Å": 2.06}}, "share_of_the_face_hidden_from_above": 0.92, "widest_opening_from_above_Å": 1.2, "widest_opening_with_one_missing_Å": 4.4, "energy_of_adding_the_first_eV": {"r²SCAN+rVV10": -1.78, "rev-vdW-DF2": -1.13, "optB88-vdW": -1.17, "spread": "0.65 eV (37%)"}, "loss_by_H₂": {"equation": "C₅H₇O₂* + H₂ → Hacac + H*", "doubts": ["Some of these results are doubtful; see the notes after them."], "reaction_energy_with_the_by_product_in_the_gas_eV": {"r²SCAN+rVV10": 0.65, "rev-vdW-DF2": 0.42, "optB88-vdW": 0.58, "spread": "0.23 eV (35%)"}, "vibrations": "calculated", "log10_rate_per_molecule_per_second": {"r²SCAN+rVV10": [-7.3, -4.8, -3.3], "rev-vdW-DF2": [-6.0, -3.9, -2.5], "optB88-vdW": [-6.9, -4.5, -3.0], "spread": [1.3, 0.9, 0.8]}, "notes_on_the_results": {"doubts": ["The layer is crowded, in that its weakest molecule gains 0.7 eV less than a lone one in r²SCAN+rVV10. Any one molecule's loss can relieve that, so a fast loss may only thin the layer."]}}}, "SiO₂": {"doubts": ["Some of these results are doubtful; see the notes after them."], "molecules_in_the_cell": 1, "molecules_per_nm2": 0.7, "height_Å": 4.3, "bonds_to_the_face": {"O–Si": {"for_each_molecule": 2.0, "mean_Å": 1.82}}, "hydrogen_bonds": {"the face's O–H to its O": {"for_each_molecule": 1.0, "mean_Å": 1.97}}, "share_of_the_face_hidden_from_above": 0.24, "widest_opening_from_above_Å": 8.0, "face's_protons_left_in_the_cell": {"O–H": 7}, "energy_of_adding_the_first_eV": {"r²SCAN+rVV10": -1.19, "rev-vdW-DF2": -1.0, "optB88-vdW": -1.19, "HSE06-D3(BJ)": -1.16, "ωB97M-V": -1.25, "spread": "0.25 eV (21%)"}, "notes_on_the_results": {"doubts": ["By r²SCAN+rVV10 this form wouldn't be taken up in 100 s at 100 Pa and then stay for a second, between 100 and 300 °C, so the layer may not form.", "The layer that we call full hides 24% of the face, not counting the face's own groups, and has an opening 8.0 Å wide. One more molecule can be added, and only our criterion on its energy stops the layer there."]}}}, "precursor_on_a_full_layer": {"Co(0001)": {"cell": "1.47 nm², with 168 atoms in the slab and its layer, 2×2 k-points and a cutoff of 540 eV", "doubts": ["Some of these results are doubtful; see the notes after them."], "whole_molecule": {"held_by": "the charge that it has traded with the surface, with no bond or hydrogen bond, going by distances", "shortest_distances_Å": {"its Cl to an inhibitor's H": 2.5}, "height_of_its_Mo_above_the_undisturbed_layer's_highest_heavy_atom_Å": 3.1, "bader_charge_of_the_bound_molecule_e": -0.88, "binding_energy_eV": {"r²SCAN+rVV10": -2.09, "rev-vdW-DF2": -1.18, "optB88-vdW": -1.7, "spread": "0.91 eV (44%)"}, "vibrations": "estimated", "desorption": {"log10_prefactor_per_second_at_400_C": 16.8, "log10_rate_constant_per_second": {"r²SCAN+rVV10": [-1.9, 2.3, 4.9], "rev-vdW-DF2": [6.9, 9.1, 10.5], "optB88-vdW": [1.8, 5.2, 7.3], "spread": [8.8, 6.8, 5.6]}}}, "note_on_the_rates": "They take the molecule to wait as the bound ion, whose coverage isn't known. An empty site's rate, which is an upper limit, has a log10 of -0.9 at 400 °C in r²SCAN+rVV10.", "notes_on_the_results": {"doubts": ["The bound precursor is partly or wholly an ion, with no bond to the face or the layer. Such ions repel, so this binding holds only for about one to a cell, and doesn't show that they would fill the sites. No hybrid checked that transfer of charge, which semilocal functionals tend to overstate.", "The search moved inhibitors by up to 2.2 Å across the face, and the energies include that. No barrier to those moves was calculated, so the layer may block more than this shows."]}}, "SiO₂": "It wasn't calculated, since this layer isn't shown to stay at any of these temperatures, by any of the methods."}, "precursor_on_a_layer_with_one_molecule_missing": {"Co(0001)": {"cell": "1.47 nm², with 154 atoms in the slab and its layer, 2×2 k-points and a cutoff of 540 eV", "doubts": ["Some of these results are doubtful; see the notes after them."], "not_searched": ["The products of an attack at the O that anchors the inhibitor, with a ligand going to the face's Co didn't keep their bonds as DFT relaxed them."], "whole_molecule": {"held_by": "bonding of its Mo to the face's Co and bonding of its Cl to the face's Co", "shortest_distances_Å": {"its Cl to the face's Co": 2.35, "its Mo to the face's Co": 2.37}, "height_of_its_Mo_above_the_undisturbed_layer's_highest_heavy_atom_Å": -1.0, "bader_charge_of_the_bound_molecule_e": -1.63, "binding_energy_eV": {"r²SCAN+rVV10": -4.5, "rev-vdW-DF2": -3.99, "optB88-vdW": -4.32, "spread": "0.51 eV (11%)"}, "vibrations": "estimated", "desorption": {"log10_prefactor_per_second_at_400_C": 17.9, "log10_rate_constant_per_second": {"r²SCAN+rVV10": [-24.1, -14.7, -8.8], "rev-vdW-DF2": [-19.2, -10.9, -5.7], "optB88-vdW": [-22.4, -13.4, -7.7], "spread": [4.9, 3.8, 3.1]}}}, "fastest_reaction_by_r²SCAN+rVV10_at_400_C": {"equation": "MoCl₅ → MoCl₄* + Cl*", "doubts": ["Some of these results are doubtful; see the notes after them."], "sort": "scission of its Mo–Cl bond", "lengths_at_its_top_Å": {"Mo–Cl, parting": 3.03}, "reaction_energy_eV": {"r²SCAN+rVV10": -4.2, "rev-vdW-DF2": -3.37, "optB88-vdW": -3.37, "spread": "0.83 eV (20%)"}, "vibrations": "from the clean face and estimated", "log10_prefactor_per_second_at_400_C": 13.2, "notes_on_the_results": {"doubts": ["By r²SCAN+rVV10 at 400 °C its product mostly falls back, so its rate rests on the assumed further step, and would be higher if that is quicker, as when its parts move apart on the metal or one of them desorbs."]}}, "other_reactions": [{"equation": "MoCl₅ → its products* (Mo–Cl parted)", "doubts": ["Some of these results are doubtful; see the notes after them."], "r²SCAN+rVV10": {"reaction_energy_eV": -3.72}, "notes_on_the_results": {"doubts": ["No barrier was found.", "At 400 °C its product mostly falls back.", "That nothing hinders its way from the gas is the learned potential's finding alone."]}}], "notes_on_the_results": {"doubts": ["The search moved inhibitors by up to 2.1 Å across the face, and the energies include that. No barrier to those moves was calculated, so the layer may block more than this shows."]}}, "SiO₂": "It wasn't calculated, since this layer isn't shown to stay at any of these temperatures, by any of the methods."}, "comparison": {"about": "These are calculated steps on ideal slabs, and no forecast of whether or where a film grows, even where the methods agree. A rule that we built on such steps called 22 of 50 published cases of selective deposition rightly (44%), where always saying “no selectivity” gets 25. What follows comes from the same states as the rates above. The precursor's uptake is how often an empty site gains it for at least a second. Where the bound molecule stays that long, every collision is assumed to count, less any that a calculated saddle before that state turns back. Otherwise it's the collisions times the chance of its likeliest reaction that leaves its central atom there. It has a range where a product can fall back or carry that atom off, or where the whole molecule, if it ignored its neighbours, would fill most sites but leaves within a second, as the further step that uses that state up takes a second or no time. Where r²SCAN+rVV10 has a by-product leave within that second, its calculated exit is the further step, and gives no range. By our own criterion the inhibitor stays where a lone molecule takes the layer's form within 100 s at 100 Pa, and then can't return to the gas within a second. A form that loses an H to a metal, or an acidic one to a bare metallic nitride's N or a metal's adsorbed O (whose hop to the metal is assumed), stays instead unless it's over 0.2 eV uphill in free energy, with that H adsorbed or gone as H₂ at 0.1 Pa, and always where we lack the H's energy. The layer is then taken to be complete, unless heat removes one of its molecules, or takes one over the top of a scission on a metal (other than a β hydrogen's), within a second, which may only thin it, and the precursor then has no rate. Nor has it where a form that wouldn't last crosses such a top, or loses one of two fragments other than H, sooner than it returns to the gas. Otherwise, where no form stays the surface is taken to be clean, though a few molecules may still break there, and where only another form does, whose layer wasn't calculated, the precursor has no rate. A layer is full by our own cut-off on what a further molecule gains, and a missing molecule's site is as it was before the inhibitor came. Further bonds, cross-links and reactions of a molecule's leftover ligands are left out, and only a few sorts of loss were searched. A form that has given off a by-product is assumed not to return, though on a hydroxylated oxide it might, by taking a neighbouring OH's proton.", "the_inhibitor's_fate": {"Co(0001)": {"note": "These leave out its decomposition, which has no calculated rate.", "r²SCAN+rVV10": ["stays unless it decomposes", "stays unless it decomposes", "stays unless it decomposes"], "rev-vdW-DF2": ["stays but may not fill its layer", "stays but may not fill its layer", "stays but may not fill its layer"], "optB88-vdW": ["stays unless it decomposes", "stays but may not fill its layer", "stays but may not fill its layer"]}, "SiO₂": {"r²SCAN+rVV10": ["doesn't stay", "doesn't stay", "doesn't stay"], "rev-vdW-DF2": ["doesn't stay", "doesn't stay", "doesn't stay"], "optB88-vdW": ["doesn't stay", "doesn't stay", "doesn't stay"], "HSE06-D3(BJ)": ["doesn't stay", "doesn't stay", "doesn't stay"], "ωB97M-V": ["reacts too slowly to stay", "doesn't stay", "doesn't stay"]}}, "log10_of_the_precursor's_uptake_on_Co(0001)_over_that_on_SiO₂": {"without the inhibitor": {"r²SCAN+rVV10": [1.0, 1.8, 2.2], "rev-vdW-DF2": [2.0, 2.5, 2.8], "optB88-vdW": [0.0, 0.4, 1.0], "spread": [2.0, 2.1, 1.8]}}, "at_400_C": {"the inhibitor": "By r²SCAN+rVV10, on Co(0001) the inhibitor stays unless it decomposes, and on SiO₂ it doesn't stay. On Co(0001) the layer's form lasts only if the H that it loses is carried off. On Co(0001) no rate is given for the layer's loss by heat. On SiO₂ the inhibitor would react in about 10^3.0 s, so a longer dose or a slightly lower barrier would leave some of it.", "without the inhibitor": "By r²SCAN+rVV10, on Co(0001) the precursor binds by 4.7 eV and stays, and is assumed to be taken up at every collision, which is an upper limit, as any barrier on its way in is left out. On Co(0001) its bound state already has a bond far longer than in the gas, and so is partly reacted. On SiO₂ the precursor is taken up by reacting (O–H* + MoCl₅ → O–MoCl₄* + HCl), at about 10^2 s⁻¹. On SiO₂ that reaction may have an easier way than the one that is given, so the rate may be too low. Its calculated uptake is at least tenfold faster on Co(0001) by r²SCAN+rVV10 and rev-vdW-DF2, but within tenfold on the two by optB88-vdW. It's over 1 s⁻¹ on both by all 3 methods."}}, "run_times": {"about": "Measured hours of all the calculations that this pair draws on, most of which other records share. A card is a GPU.", "programs": ["dft", "dft", "PET-MAD-S 1.6.0", "PET-OMat-S 1.0.0", "simple-dftd3 1.7"], "r²SCAN+rVV10": {"core_hours": 2864.73}, "rev-vdW-DF2": {"core_hours": 137.85}, "optB88-vdW": {"core_hours": 128.18}, "HSE06-D3(BJ)": {"core_hours": 1.52, "card_hours": 0.11}, "ωB97M-V": {"core_hours": 0.38, "card_hours": 0.12}, "searches, and other runs": {"core_hours": 536.25, "card_hours": 0.22}}}